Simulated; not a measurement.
{"formula": "PbSe", "space_group": "P6_3mc", "property": "surface energy and band edges", "of": {"face": "(1 0 -1 3)", "terminations": ["Pb, with Se at 0.71 Å beneath it as cut", "PbSe, with Se at 0.34 Å beneath it as cut"]}, "method": {"name": "r²SCAN+rVV10 on a slab", "program": "dft"}, "notes": ["The cut breaks 15.9 Pb–Se (2.98 to 3.22 Å) bonds per nm², for the two new faces together.", "The slab's two sides differ, so its energy and stress are their means, and any pair of numbers is in the order of the terminations.", "The slab is bare and stoichiometric. A learned potential (PET-OMat) chose its cut.", "The values leave out spin–orbit coupling.", "The remaining notes are on the crystal's structure and ground state.", "Without spin–orbit coupling, the gap in r²SCAN+rVV10 of a compound of Pb, Bi or Po can be far wider than the real one, as it is in PbTe and Bi₂Te₃.", "With spin–orbit coupling a gap in r²SCAN+rVV10 is usually too narrow, so it needn't be nearer the real one than the gap without."], "caution": "Some of these results are doubtful; see the notes after them.", "values": {"mean_surface_energy_J_per_m2": null, "ionisation_energy_eV": null, "electron_affinity_eV": null}, "structure": {"cell": {"a": 4.233, "c": 7.626}, "sites": [["Pb", "2a", 0, 0, 0], ["Se", "2b", "1/3", "2/3", 0.2242]], "relaxed_in": "r²SCAN+rVV10", "starting_structure": "a calculated one from the Alexandria database", "slab": {"atoms": 40, "thickness_A": 20.9, "surface_cell": {"a": 4.23, "b": 13.55, "gamma": 81.0}}}, "ground_state": {"method": "r²SCAN+rVV10", "program": "dft", "energy_above_hull_meV_per_atom": 56, "magnetic_order": "none"}, "notes_on_the_results": {"notes": ["As cut, the slab seems to have an electric field inside, from a polar cut or from charge that passes between its sides, and it wasn't relaxed. Another termination of this face needn't have one. Such a field tilts a slab's levels, and makes its energy depend on its thickness. So its figures are unreliable, and none is given as a value.", "The remaining notes are on the crystal's structure and ground state.", "The crystal lies 56 meV per atom above another structure of this formula, a measured one (COD 9011360) in space group Fm-3m."], "on_the_method": {"known_error": "None applies, since it gives no value."}}, "run_times": {"this_property": ["The learned potential PET-OMat, first guess at the structure, which DFT may not use (4 atoms): 10 s on 4 vCPUs (AMD EPYC).", "The learned potential PET-OMat, screening and relaxations of candidate slabs, 5 runs (at most 128 atoms): from 30 s (1 face) to 2.6 min (13 faces) on 16 vCPUs, summing to 5.0 min.", "r²SCAN+rVV10 relaxation in a fixed cell, 3 runs (18 k-points, cell with vacuum): from 17 s (16 atoms, 5 steps) to 40 s (16 atoms, 6 steps) on 16 vCPUs, summing to 84 s.", "r²SCAN+rVV10 single point, 10 runs: from 16 s (4 atoms, 280 k-points) to 2.0 min (4 atoms, 1,950 k-points) on 4 vCPUs (AMD EPYC), summing to 6.1 min.", "r²SCAN+rVV10 single point, 17 runs: from 14 s (8 atoms, 204 k-points) to 3.0 min (56 atoms, 52 k-points, cell with vacuum) on 16 vCPUs (AMD EPYC), summing to 22 min.", "r²SCAN+rVV10 single point with band energies (24 atoms, 28 k-points, bands at 26 k-points, cell with vacuum): 47 s on 16 vCPUs (AMD EPYC).", "r²SCAN+rVV10 single point with band energies (4 atoms, 196 k-points, bands at 1 k-point): 7 s on 4 vCPUs (AMD EPYC).", "HSE06 single point with band energies (4 atoms, 196 k-points, bands at 5 k-points): 49 s on 16 vCPUs (Intel Xeon).", "HSE06 single point (16 atoms, 12 k-points, cell with vacuum): 47 s on 16 vCPUs (AMD EPYC).", "Together these used 8.5 vCPU-hours.", "These runs were for 9 cuts of its faces together."]}}